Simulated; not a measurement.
{"formula": "RbC4O2N2H3S", "space_group": "C2/m", "property": "effective masses", "method": {"name": "r²SCAN without spin–orbit coupling or phonons, as the bare bands' conductivity masses, averaged over each edge's carriers at 300 K", "program": "The DFT code and BoltzTraP2 26.3.1"}, "notes": ["A carrier's mass is the harmonic mean over directions.", "The distance to the next band is the least at one k-point, among the states within 0.1 eV of the edge.", "Values are capped at 50 mₑ. A heavier mass is only rough, and the interpolation's noise can make it far too light.", "Coordinates of k are in the reciprocal axes of the conventional cell.", "The remaining notes are on the crystal's structure and ground state.", "The gap in r²SCAN is typically 20 to 30% too narrow, by our tests."], "caution": "Some of these results are doubtful; see the notes after them.", "structure": {"cell": {"a": 7.691, "b": 11.765, "c": 7.581, "beta": 100.38}, "sites": [["Rb", "4g", 0, 0.2501, 0], ["C", "4i", 0.1763, 0, 0.7187], ["C", "4i", 0.2737, 0, 0.3825], ["C", "8j", 0.2075, 0.1032, 0.6396], ["O", "8j", 0.197, 0.2003, 0.7077], ["N", "8j", 0.2447, 0.4025, 0.5295], ["H", "4i", 0.1381, 0, 0.8487], ["H", "8j", 0.2258, 0.3268, 0.5931], ["S", "4i", 0.3151, 0, 0.1709]], "relaxed_in": "r²SCAN", "starting_structure": "a measured one from the Crystallography Open Database"}, "values": {"electron_mass_mₑ": 3.0, "electron_masses_by_direction_mₑ": {"at 10° from c": 1.2, "at 10° from the normal to the bc plane": 6.6, "along b": 28}, "electron_density_of_states_mass_mₑ": 5.0, "effective_density_of_conduction_states_at_300_K_per_cm3": 2.8e+20, "conduction_bottom_at": "near k = (0, 0.33, 0)", "distance_to_the_next_conduction_band_eV": 0.15, "hole_mass_mₑ": 2.4, "hole_masses_by_direction_mₑ": {"at 5° from [10−1]": 1.4, "at 6° from [101]": 1.8, "along b": "over 50"}, "hole_density_of_states_mass_mₑ": 3.9, "effective_density_of_valence_states_at_300_K_per_cm3": 1.9e+20, "valence_top_at": "zone-boundary point k = (0, 1, 0)", "distance_to_the_next_valence_band_eV": 0.41}, "ground_state": {"method": "r²SCAN", "program": "dft", "energy_above_hull_meV_per_atom": 78, "magnetic_order": "none"}, "notes_on_the_results": {"notes": ["Holes, whose edge lies at the zone-boundary point k = (0, 1, 0): 1.45 mₑ at 5° from [10−1], 1.80 at 6° from [101] and 93 along b, with a harmonic mean of 2.39. Their density-of-states mass, with all bands and valleys, is 3.88 mₑ. At the edge's own wavevector, the next band lies 0.71 eV lower. Among the states within 0.1 eV of the edge, that vertical distance falls to about 0.41 eV."], "on_the_method": {"known_error": "We have no test on bands as narrow as its electrons', whose masses depend strongly on the functional, and whose real carriers often hop as small polarons, while in our tests the holes' masses of nine semiconductors were 13% off HSE06's."}}, "run_times": {"this_property": ["r²SCAN single point with band energies, 5 runs (26 atoms, 30 k-points): from 11 s (bands at 55 k-points) to 35 s (bands at 320 k-points) on 16 vCPUs (AMD EPYC), summing to 1.9 min.", "BoltzTraP2, band interpolation and Boltzmann transport (26 atoms, 5 bands, 555 irreducible k-points): 8 s on 4 vCPUs (AMD EPYC).", "Together these used 31 vCPU-minutes."]}}